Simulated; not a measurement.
{"case": "O as an interstitial at the interface of Y₃Si₅(0001) on Si(111)", "method": "The results below are calculated by density functional theory, and not measured. Each follows the name of its functional. The learned potential PET-MAD relaxed 183 starting structures. From its lowest, the roomiest holes and displacements of the best, r²SCAN in our DFT code (PAW, 500 eV, Gaussian smearing of 0.1 eV) relaxed 30 to 0.02 eV/Å on a shifted 3×2 k-mesh, and gave the listed sites' values on 6×4. The slab has a dipole correction. Its two ends are held, at the distance that PET-MAD's relaxation or else the clean cell gave, unless r²SCAN's stress across it was over 0.3 GPa and so reset that. HSE06, also in our DFT code, ran on the whole cell at r²SCAN's structures. Its value is its difference from r²SCAN on 4×3, added to r²SCAN's. Taking that on 3×2 instead moves the energies and shifts that are given by up to 0.03 eV. For 2 of HSE06's sites our DFT code warned that a state with a gap or unpaired electrons might lie lower, which wasn't pursued. Band edges are the bulk crystal's in the same functional, placed in the cell by the potential at its atoms. For the lower density, only each region's lowest site, and any undistorted rival of a distorted one, were relaxed again by r²SCAN in a wider cell, with spin where they had it and values on 3×3. The meshes leave a change of under about 0.03 eV between the densities unresolved. A site has spin only where a moment is given. Nothing has spin–orbit coupling.", "check_against_measurements": "This method failed its check against measurements: r²SCAN missed 14 segregation and partition energies at silicides and germanides by 0.46 eV (root mean square), against 0.28 eV for guessing zero, though nearly all of those rest on one study each and about half weren't at equilibrium. Its shifts at the lowest site missed 22 measured changes in the effective barrier, mostly at unknown densities of dopant, by 0.26 eV, against 0.29 eV for guessing no change, and had the right sign for only 11 of the 15 that were 0.1 eV or more. No measurement tested the segregation energy from the semiconductor's interior, which site is lowest, the barriers themselves, or any value in HSE06 or at the lower density.", "numerical_checks": "In 24 cases at contacts, r²SCAN single points in VASP came within 0.08 eV of our DFT code's for one segregation energy each and any shift, and a finer k-mesh moved those by up to 0.04 eV. A longer search found no lower site for that energy but for a form of Se in Si that only a dense sheet can take. A slab thinner by a fifth moved four dopants' energies at one contact by up to 0.07 eV from the semiconductor's interior and 0.13 eV from the metal's.", "limits": "This is one ordered interface at 0 K, with one dopant atom in each cell. It has no steps, dislocations, vacancies, clusters or second phases, which can dominate a real sample, and nothing tests whether so much of the dopant would dissolve.", "interface": "Calculated figures here are r²SCAN's, unless another method is named. Y₃Si₅ (AlB₂ type with ordered vacancies, space group P-62m, with a = 6.64 and c = 4.16 Å before straining) is laid with its (0001) face on Si(111), and its [−1 0 1 0] direction along the semiconductor's [1 0 −1]. The semiconductor has r²SCAN's own lattice, and the contact is strained to fit it, by +0.4% both along that direction and across it. This orientation was picked because it fits a small cell, and needn't be the one in which a real film grows. The Si ends in a plane of 6 Si. The next plane has 6 Y, and the one over it 10 Si. The bonds from the semiconductor to the contact, up to 1.2 times the sum of the covalent radii, are 24 Si–Y of 3.02 to 3.09 Å. The slab has 29 Å of the semiconductor under 14 Å of the contact. The contact's far face is held on the strained crystal's sites, and is bare. Hydrogen closes every bond of the semiconductor's far face. The learned potential PET-MAD searched over where each crystal ends and how the two lie, with single atoms of Y and Si added or removed, and r²SCAN relaxed 4 of its lowest structures. The lowest of those was taken. Short anneals with that potential then found no lower arrangement of the same atoms. The search may have missed a lower structure, and kept only abrupt ones, so any mixing or further reaction of the two crystals is left out. The structure wasn't compared with a measured one.", "definitions": "The segregation energy is that of the cell with O on the lowest site found at the interface, less that with it on the lowest found in one side's interior, both as an interstitial. It is negative where the dopant prefers the interface, which reaches from about 3.1 Å under the boundary to 4.1 Å over it. The boundary is the height at which Si, below, meets Y₃Si₅. The energies in sites count from that lowest site at the interface. Every cell is neutral and has one dopant, so in an interior too the dopants form a sheet. Its carriers can pass to the other side, 1 to 2 nm away, so that reference isn't a bulk crystal's at a set Fermi level. The shift is the doped cell's barrier for electrons less the clean cell's, from the electrostatic potential at the deep atoms of each side, so that it includes any band bending in the first 1 to 2 nm. The barrier for holes changes by as much the other way. A barrier lies between the Fermi level and a band edge of bulk Si, and is negative where the Fermi level is in that band. O was also tried in place of Si or Y, with DFT only where the potential put that near the lowest. Sites that replace different atoms are compared at the chemical potentials that the crystals Si and Y₃Si₅ set.", "warnings": ["Some of these results are doubtful; see the notes after them."], "dopant_density_in_1e14_per_cm2": 1.3, "segregation_energy_eV": {"from the interior of Si": {"r2SCAN": -1.57, "HSE06": -1.41}, "from the interior of Y₃Si₅": {"r2SCAN": -1.02, "HSE06": -0.99}}, "electron_barrier_shift_eV": {"r2SCAN": 0.09, "HSE06": 0.13}, "lowest_site_at_the_interface": {"relaxed_in": "r2SCAN", "place": "the interface", "sort": "as an interstitial", "height_over_the_boundary_A": 0.7, "neighbours": "3 Y at 2.12 to 2.13 Å"}, "partition_energy_eV": {"inside Y₃Si₅ less inside Si": {"r2SCAN": -0.55, "HSE06": -0.42}}, "barriers_eV": {"r2SCAN": {"clean": {"for electrons": 0.1, "for holes": 0.68}, "doped": {"for electrons": 0.19, "for holes": 0.59}}, "HSE06": {"clean": {"for electrons": 0.19, "for holes": 0.96}, "doped": {"for electrons": 0.32, "for holes": 0.83}}}, "at_a_lower_density_in_r2SCAN": {"dopant_density_in_1e14_per_cm2": 0.65, "segregation_energy_eV": {"from the interior of Si": -1.66, "from the interior of Y₃Si₅": -1.1}, "electron_barrier_shift_eV": 0.03, "neighbours_at_the_interface": "3 Y at 2.12 Å"}, "over_all_sorts_of_site_in_r2SCAN": {"lowest_sort": {"at the interface": "as an interstitial", "inside Si": "as an interstitial", "inside Y₃Si₅": "in place of Si"}, "segregation_energy_eV": {"from the interior of Si": -1.57, "from the interior of Y₃Si₅": -0.79}, "electron_barrier_shift_eV": 0.09}, "sites": [{"relaxed_in": "r2SCAN", "place": "the interior of Si", "sort": "as an interstitial", "height_over_the_boundary_A": -15.7, "neighbours": "2 Si at 1.61 Å", "counts_as_the_interface": false, "energy_eV": {"r2SCAN": 1.57, "HSE06": 1.41}}, {"relaxed_in": "r2SCAN", "place": "the interior of Si", "sort": "as an interstitial", "height_over_the_boundary_A": -13.9, "neighbours": "2 Si at 1.61 Å", "counts_as_the_interface": false, "energy_eV": {"r2SCAN": 1.65}}, {"relaxed_in": "r2SCAN", "place": "the interface", "sort": "as an interstitial", "height_over_the_boundary_A": 0.2, "neighbours": "1 Si at 1.68 Å and 3 Y at 2.33 to 2.35 Å", "counts_as_the_interface": true, "energy_eV": {"r2SCAN": 0.25}, "electron_barrier_shift_eV": {"r2SCAN": -0.05}}, {"relaxed_in": "r2SCAN", "place": "the interface", "sort": "as an interstitial", "height_over_the_boundary_A": 0.6, "neighbours": "3 Y at 2.13 Å", "counts_as_the_interface": true, "energy_eV": {"r2SCAN": 0.83}, "electron_barrier_shift_eV": {"r2SCAN": 0.09}}, {"relaxed_in": "r2SCAN", "place": "the interface", "sort": "as an interstitial", "height_over_the_boundary_A": 0.7, "neighbours": "3 Y at 2.12 to 2.13 Å", "counts_as_the_interface": true, "energy_eV": {"r2SCAN": 0.0, "HSE06": 0.0}, "electron_barrier_shift_eV": {"r2SCAN": 0.09, "HSE06": 0.13}}, {"relaxed_in": "r2SCAN", "place": "the interface", "sort": "as an interstitial", "height_over_the_boundary_A": 1.4, "neighbours": "1 Si at 1.74 Å and 3 Y at 2.25 to 2.26 Å", "counts_as_the_interface": true, "energy_eV": {"r2SCAN": 0.58}, "electron_barrier_shift_eV": {"r2SCAN": 0.01}}, {"relaxed_in": "r2SCAN", "place": "the interior of Y₃Si₅", "sort": "as an interstitial", "height_over_the_boundary_A": 8.7, "neighbours": "1 Si at 1.69 Å and 3 Y at 2.24 to 2.51 Å", "counts_as_the_interface": false, "energy_eV": {"r2SCAN": 1.02, "HSE06": 0.99}}, {"relaxed_in": "r2SCAN", "place": "the interior of Y₃Si₅", "sort": "in place of Si", "height_over_the_boundary_A": 9.7, "neighbours": "1 Si at 1.73 Å and 3 Y at 2.22 to 2.52 Å", "replaces_atom": 151, "moved_off_that_site_A": 2.5, "counts_as_the_interface": false, "energy_eV": {"r2SCAN": 0.79}}, {"relaxed_in": "r2SCAN", "place": "the interior of Y₃Si₅", "sort": "as an interstitial", "height_over_the_boundary_A": 9.9, "neighbours": "1 Si at 1.70 Å and 3 Y at 2.23 to 2.51 Å", "counts_as_the_interface": false, "energy_eV": {"r2SCAN": 1.06}}], "change_in_an_electrons_potential_energy": {"about": "In r²SCAN, with the dopant on that lowest site: the median over the other atoms in slices of 4 Å, against the deep atoms of Si.", "height_over_the_boundary_A": [-30, -27, -22, -17, -14, -10, -6, -2, 2, 6, 11, 15], "eV": [0.0, 0.0, 0.0, 0.0, 0.0, 0.0, 0.01, 0.05, -0.09, -0.07, -0.09, -0.09]}, "structures": {"about": "Cartesian positions in Å, both relaxed in r²SCAN. The doped one has the lowest site at the interface, and began from PET-MAD's relaxed structure. Atoms count from 1.", "cell": [[0.0, 6.6678, 0.0], [-11.5489, 0.0, 0.0], [0.0, 0.0, 60.2262]], "boundary_z": 38.19, "held_atoms": [1, 2, 8, 9, 15, 16, 22, 23, 29, 30, 36, 37, 43, 44, 45, 46, 47, 48, 162, 163, 164, 165, 166, 167, 168, 169, 183, 184, 185, 186, 187, 188, 189, 190], "clean": ["Si -1.926 3.339 7.995", "Si -0.001 4.450 8.755", "Si 0.000 4.450 11.110", "Si -9.624 5.561 11.897", "Si -9.623 5.561 14.254", "Si -7.699 0.004 15.040", "Si -7.698 0.004 17.397", "Si -3.851 0.005 7.995", "Si -1.926 1.116 8.755", "Si -1.925 1.116 11.110", "Si 0.000 2.227 11.897", "Si 0.001 2.227 14.254", "Si -9.623 3.338 15.040", "Si -9.623 3.338 17.397", "Si -9.625 3.339 7.995", "Si -7.700 4.450 8.755", "Si -7.699 4.450 11.110", "Si -5.774 5.561 11.897", "Si -5.774 5.561 14.254", "Si -3.849 0.004 15.040", "Si -3.848 0.004 17.397", "Si -0.001 0.005 7.995", "Si -9.625 1.116 8.755", "Si -9.624 1.116 11.110", "Si -7.699 2.227 11.897", "Si -7.699 2.227 14.254", "Si -5.774 3.338 15.040", "Si -5.773 3.338 17.397", "Si -5.775 3.339 7.995", "Si -3.850 4.450 8.755", "Si -3.850 4.450 11.110", "Si -1.925 5.561 11.897", "Si -1.924 5.561 14.254", "Si 0.001 0.004 15.040", "Si 0.001 0.004 17.397", "Si -7.700 0.005 7.995", "Si -5.776 1.116 8.755", "Si -5.775 1.116 11.110", "Si -3.850 2.227 11.897", "Si -3.849 2.227 14.254", "Si -1.924 3.338 15.040", "Si -1.923 3.338 17.397", "H -1.925 3.338 6.500", "H -3.851 0.006 6.500", "H -9.625 3.338 6.500", "H -0.001 0.005 6.500", "H -5.775 3.339 6.500", "H -7.701 0.005 6.500", "Si -5.773 1.115 18.184", "Si -5.772 1.115 20.541", "Si -3.848 2.226 21.327", "Si -3.847 2.226 23.685", "Si -1.922 3.337 24.471", "Si -1.921 3.337 26.828", "Si 0.004 4.448 27.614", "Si -11.545 4.448 29.972", "Si -9.620 5.558 30.758", "Si -7.698 4.449 18.184", "Si -7.697 4.449 20.541", "Si -5.772 5.560 21.327", "Si -5.772 5.560 23.685", "Si -3.847 0.003 24.471", "Si -3.846 0.003 26.829", "Si -1.921 1.114 27.614", "Si -1.921 1.114 29.972", "Si 0.004 2.225 30.758", "Si -1.923 1.115 18.184", "Si -1.923 1.115 20.541", "Si 0.002 2.226 21.327", "Si 0.003 2.226 23.685", "Si -9.621 3.337 24.471", "Si -9.621 3.337 26.829", "Si -7.696 4.448 27.614", "Si -7.695 4.448 29.972", "Si -5.770 5.558 30.758", "Si -3.848 4.449 18.184", "Si -3.848 4.449 20.541", "Si -1.923 5.560 21.327", "Si -1.922 5.560 23.685", "Si 0.003 0.003 24.471", "Si 0.003 0.003 26.829", "Si -9.621 1.114 27.614", "Si -9.620 1.114 29.972", "Si -7.695 2.225 30.756", "Si -9.623 1.115 18.184", "Si -9.622 1.115 20.541", "Si -7.697 2.226 21.327", "Si -7.697 2.226 23.685", "Si -5.772 3.337 24.471", "Si -5.771 3.337 26.829", "Si -3.846 4.448 27.614", "Si -3.846 4.447 29.972", "Si -1.921 5.559 30.756", "Si 0.001 4.449 18.184", "Si 0.002 4.449 20.541", "Si -9.622 5.560 21.327", "Si -9.621 5.560 23.685", "Si -7.696 0.003 24.471", "Si -7.696 0.003 26.828", "Si -5.771 1.114 27.614", "Si -5.770 1.114 29.972", "Si -3.846 2.225 30.758", "Si -5.770 5.557 33.117", "Si -3.844 6.668 33.892", "Si -3.843 6.671 36.235", "Si -1.920 1.111 37.129", "Si -1.920 5.558 33.113", "Si 0.004 6.668 33.892", "Si -11.545 6.671 36.235", "Si -9.614 1.116 37.134", "Si -3.845 2.224 33.117", "Si -1.920 3.336 33.891", "Si -1.920 3.338 36.233", "Si 0.000 4.450 37.134", "Y -11.506 0.024 39.259", "Y -3.881 0.023 39.259", "Y -1.919 3.292 39.259", "Si -9.343 1.272 41.312", "Si -6.043 1.271 41.312", "Si -1.919 0.796 41.310", "Si -3.844 2.220 41.227", "Si -11.543 2.221 41.227", "Y -11.438 0.060 43.353", "Y -3.948 0.059 43.353", "Y -1.919 3.213 43.356", "Si -11.544 2.224 33.117", "Si -9.618 3.334 33.892", "Si -9.618 3.337 36.235", "Si -7.694 4.445 37.129", "Si -7.695 2.224 33.113", "Si -5.771 3.334 33.892", "Si -5.770 3.337 36.235", "Si -3.839 4.450 37.134", "Si -9.620 5.557 33.117", "Si -7.695 0.002 33.891", "Si -7.694 0.004 36.233", "Si -5.774 1.116 37.134", "Y -5.732 3.357 39.259", "Y -9.656 3.358 39.259", "Y -7.694 6.626 39.259", "Si -3.569 4.605 41.312", "Si -0.269 4.606 41.312", "Si -7.694 4.129 41.310", "Si -9.618 5.555 41.227", "Si -5.769 5.554 41.227", "Y -5.664 3.393 43.353", "Y -9.723 3.394 43.353", "Y -7.693 6.547 43.356", "Si -3.569 4.603 45.432", "Si -0.268 4.604 45.432", "Si -7.693 4.135 45.438", "Si -9.620 5.554 45.422", "Si -5.766 5.553 45.422", "Y -5.667 3.388 47.500", "Y -9.718 3.389 47.500", "Y -7.692 6.550 47.497", "Si -3.565 4.604 49.577", "Si -0.271 4.605 49.577", "Si -7.692 4.119 49.581", "Si -9.618 5.551 49.599", "Si -5.767 5.551 49.599", "Y -5.673 3.384 51.653", "Y -9.710 3.384 51.653", "Y -7.692 6.556 51.653", "Si -3.569 4.599 53.726", "Si -0.265 4.599 53.726", "Si -7.692 4.126 53.726", "Si -9.617 5.553 53.726", "Si -5.767 5.553 53.726", "Si -9.343 1.270 45.432", "Si -6.042 1.269 45.432", "Si -1.918 0.801 45.438", "Si -3.845 2.219 45.422", "Si -11.540 2.220 45.422", "Y -11.441 0.055 47.500", "Y -3.944 0.055 47.500", "Y -1.918 3.217 47.497", "Si -9.339 1.271 49.577", "Si -6.045 1.270 49.577", "Si -1.917 0.785 49.581", "Si -3.843 2.217 49.599", "Si -11.541 2.217 49.599", "Y -11.447 0.050 51.653", "Y -3.936 0.050 51.653", "Y -1.917 3.222 51.653", "Si -9.344 1.265 53.726", "Si -6.040 1.265 53.726", "Si -1.917 0.792 53.726", "Si -3.842 2.219 53.726", "Si -11.541 2.219 53.726"], "doped": ["Si -1.926 3.339 7.886", "Si -0.001 4.450 8.645", "Si 0.000 4.450 11.001", "Si -9.624 5.561 11.788", "Si -9.624 5.561 14.146", "Si -7.699 0.005 14.932", "Si -7.698 0.005 17.290", "Si -3.851 0.005 7.886", "Si -1.926 1.116 8.646", "Si -1.925 1.116 11.001", "Si 0.000 2.227 11.788", "Si 0.000 2.228 14.146", "Si -9.624 3.338 14.932", "Si -9.623 3.339 17.290", "Si -9.625 3.339 7.886", "Si -7.700 4.450 8.645", "Si -7.699 4.450 11.001", "Si -5.775 5.561 11.788", "Si -5.774 5.561 14.145", "Si -3.849 0.005 14.932", "Si -3.849 0.005 17.290", "Si -0.001 0.005 7.886", "Si -9.625 1.116 8.646", "Si -9.624 1.116 11.001", "Si -7.699 2.227 11.788", "Si -7.699 2.228 14.145", "Si -5.774 3.338 14.932", "Si -5.774 3.339 17.290", "Si -5.775 3.339 7.885", "Si -3.850 4.450 8.645", "Si -3.850 4.450 11.001", "Si -1.925 5.561 11.788", "Si -1.924 5.561 14.146", "Si 0.000 0.005 14.932", "Si 0.001 0.005 17.290", "Si -7.700 0.005 7.886", "Si -5.776 1.116 8.645", "Si -5.775 1.116 11.000", "Si -3.850 2.227 11.788", "Si -3.849 2.228 14.145", "Si -1.924 3.338 14.932", "Si -1.924 3.339 17.290", "H -1.925 3.338 6.391", "H -3.851 0.006 6.391", "H -9.625 3.338 6.391", "H -0.001 0.005 6.391", "H -5.775 3.339 6.390", "H -7.701 0.005 6.391", "Si -5.773 1.116 18.077", "Si -5.773 1.116 20.435", "Si -3.848 2.227 21.222", "Si -3.847 2.228 23.580", "Si -1.922 3.340 24.366", "Si -1.922 3.341 26.724", "Si 0.004 4.450 27.514", "Si -11.545 4.451 29.873", "Si -9.621 5.561 30.663", "Si -7.698 4.450 18.077", "Si -7.698 4.450 20.435", "Si -5.773 5.561 21.221", "Si -5.772 5.561 23.579", "Si -3.847 0.004 24.365", "Si -3.845 0.004 26.722", "Si -1.922 1.118 27.507", "Si -1.921 1.121 29.864", "Si 0.003 2.226 30.659", "Si -1.924 1.116 18.077", "Si -1.923 1.117 20.435", "Si 0.002 2.227 21.222", "Si 0.002 2.228 23.580", "Si -9.621 3.339 24.367", "Si -9.621 3.339 26.726", "Si -7.696 4.451 27.514", "Si -7.696 4.450 29.874", "Si -5.770 5.561 30.663", "Si -3.849 4.450 18.076", "Si -3.848 4.450 20.434", "Si -1.923 5.561 21.220", "Si -1.923 5.561 23.577", "Si 0.002 0.004 24.365", "Si 0.002 0.004 26.722", "Si -9.623 1.114 27.508", "Si -9.625 1.113 29.865", "Si -7.696 2.220 30.638", "Si -9.623 1.116 18.077", "Si -9.622 1.116 20.435", "Si -7.698 2.227 21.222", "Si -7.697 2.227 23.580", "Si -5.772 3.339 24.367", "Si -5.772 3.339 26.726", "Si -3.847 4.450 27.514", "Si -3.847 4.451 29.873", "Si -1.921 5.568 30.649", "Si 0.001 4.450 18.076", "Si 0.002 4.450 20.434", "Si -9.622 5.561 21.221", "Si -9.622 5.561 23.579", "Si -7.697 0.004 24.366", "Si -7.696 0.005 26.724", "Si -5.769 1.114 27.508", "Si -5.767 1.113 29.865", "Si -3.845 2.226 30.659", "Si -5.768 5.560 33.026", "Si -3.841 6.672 33.809", "Si -3.842 6.679 36.160", "Si -1.920 1.201 37.022", "Si -1.921 5.574 33.005", "Si 0.000 6.672 33.809", "Si -11.546 6.679 36.160", "Si -9.619 1.109 37.068", "Si -3.843 2.227 33.020", "Si -1.920 3.361 33.782", "Si -1.920 3.382 36.123", "Si 0.068 4.418 37.002", "Y -11.658 -0.070 39.196", "Y -3.730 -0.070 39.196", "Y -1.919 3.450 39.216", "Si -9.255 1.296 41.291", "Si -6.132 1.296 41.291", "Si -1.919 0.936 41.400", "Si -3.901 2.192 41.169", "Si -11.486 2.192 41.169", "Y -11.425 0.060 43.353", "Y -3.961 0.060 43.353", "Y -1.918 3.236 43.344", "Si -11.547 2.227 33.020", "Si -9.607 3.326 33.777", "Si -9.588 3.307 36.117", "Si -7.694 4.436 37.036", "Si -7.695 2.213 32.990", "Si -5.783 3.326 33.777", "Si -5.800 3.307 36.117", "Si -3.908 4.418 37.002", "Si -9.622 5.559 33.026", "Si -7.695 0.002 33.804", "Si -7.694 0.002 36.154", "Si -5.769 1.108 37.067", "Y -5.725 3.368 39.201", "Y -9.662 3.368 39.201", "Y -7.694 6.602 39.185", "Si -3.715 4.531 41.376", "Si -0.123 4.530 41.375", "Si -7.693 4.122 41.291", "Si -9.578 5.581 41.179", "Si -5.809 5.582 41.179", "Y -5.686 3.385 43.355", "Y -9.700 3.385 43.355", "Y -7.693 6.535 43.370", "Si -3.577 4.604 45.431", "Si -0.259 4.604 45.431", "Si -7.693 4.142 45.455", "Si -9.619 5.551 45.416", "Si -5.766 5.551 45.416", "Y -5.664 3.387 47.497", "Y -9.721 3.387 47.497", "Y -7.692 6.548 47.494", "Si -3.561 4.606 49.578", "Si -0.274 4.606 49.578", "Si -7.692 4.118 49.585", "Si -9.619 5.550 49.595", "Si -5.765 5.550 49.595", "Y -5.673 3.384 51.653", "Y -9.710 3.384 51.653", "Y -7.692 6.556 51.653", "Si -3.569 4.599 53.726", "Si -0.265 4.599 53.726", "Si -7.692 4.126 53.726", "Si -9.617 5.553 53.726", "Si -5.767 5.553 53.726", "Si -9.347 1.261 45.435", "Si -6.039 1.262 45.435", "Si -1.918 0.789 45.427", "Si -3.842 2.217 45.402", "Si -11.543 2.217 45.402", "Y -11.441 0.056 47.496", "Y -3.944 0.056 47.496", "Y -1.918 3.217 47.489", "Si -9.340 1.270 49.576", "Si -6.044 1.271 49.576", "Si -1.917 0.780 49.579", "Si -3.842 2.218 49.594", "Si -11.542 2.218 49.594", "Y -11.447 0.050 51.653", "Y -3.936 0.050 51.653", "Y -1.917 3.222 51.653", "Si -9.344 1.265 53.726", "Si -6.040 1.265 53.726", "Si -1.917 0.792 53.726", "Si -3.842 2.219 53.726", "Si -11.541 2.219 53.726", "O -1.919 -1.118 38.863"]}, "notes_on_the_results": {"warnings": ["Inside Y₃Si₅, r²SCAN puts O 0.23 eV lower in place of Si, so the main value from there isn't counted from its lowest site.", "2 of the relaxed structures had rearranged the cell in a way that also lowers the clean one, and were set aside. So the clean structure isn't the lowest of its composition."]}, "run_times": ["r²SCAN relaxation in our DFT code, 35 runs (190 to 191 atoms): 126 to 517 s each on 16 vCPUs (AMD EPYC).", "search of the dopant's sites with the learned potential PET-MAD (190 atoms): 746 s on 16 vCPUs (AMD EPYC).", "r²SCAN single point in our DFT code, 21 runs (2 to 191 atoms): 3 to 482 s each on 16 vCPUs (AMD EPYC).", "HSE06 single point in our DFT code, 4 runs (190 to 191 atoms): 303 to 471 s each on 60 vCPUs (Intel Xeon).", "HSE06 single point in our DFT code, 4 runs (190 to 191 atoms): 208 to 230 s each on 32 vCPUs (AMD EPYC).", "r²SCAN relaxation in our DFT code, 4 runs (380 to 381 atoms): 235 to 410 s each on 32 vCPUs (AMD EPYC).", "r²SCAN single point in our DFT code, 4 runs (380 to 381 atoms): 298 to 501 s each on 32 vCPUs (AMD EPYC).", "r²SCAN band edges of a bulk crystal in our DFT code, 2 runs (2 atoms): 5 s each on 16 vCPUs (AMD EPYC).", "HSE06 band edges of a bulk crystal in our DFT code (2 atoms): 7 s on 16 vCPUs (AMD EPYC)."]}